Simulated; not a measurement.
{"formula": "La4SiAs2S", "space_group": "P2/m", "property": "orbital make-up of the electronic states", "method": {"name": "r²SCAN+rVV10, with Löwdin's projections of the states", "program": "our DFT code", "known_error": "In our tests on 61 crystals, our DFT code and VASP agreed within 0.05 eV on a centre and 1 point on a share nine times in ten, but another choice of orbitals often changes a share by 10 to 60% of itself, and typically moves a centre by 0.1 eV, or by 0.3 for an early metal's d and 0.7 for a metal's p."}, "notes": ["Our DFT code projects the states on free atoms' orbitals, made orthogonal by Löwdin's method, and our own script averages over energy, so counts and shares are approximate.", "A shell's centre is the mean energy of the middle 80% of its filled states, over all its element's atoms, and its marks are the means around their 10% and 90% points. Its count includes its share of the bonds, so a formally empty shell has one too.", "Energies are from the Fermi level, and states are counted down to −12 eV, or −17 for La 5d, Si 3p, As 4s, As 4p and S 3p. A shell may have gaps between its marks, so its centre is a mean and needn't be a level. Weight in a distant band can pull a mark far out, and the centre too.", "Densities of states are of both spins, and are converged to about 5%, except beside narrow peaks and in dips. Those at the Fermi level are averaged over about 0.1 eV, so beside a steep edge they take in its tail.", "The rest of the states lies in shells that aren't named, such as most elements' outer s, or in no orbital, as between the atoms. Most metals' empty p shells aren't projected on, so their neighbours' counts and shares take in part of that weight.", "The d shell of La is wide enough to take in part of the neighbours' states, so its weight in the filled states and at the Fermi level can be too high.", "The f shell of La is empty in the free atom, so its count is mixed in from other states, and its weight in the filled states and at the Fermi level depends much on the projection."], "structure": {"cell": {"a": 7.495, "b": 4.322, "c": 7.503, "beta": 109.38}, "sites": [["La", "2m", 0.2477, 0, 0.7504], ["La", "2n", 0.2502, 0.5, 0.249], ["Si", "1a", 0, 0, 0], ["As", "1f", 0, 0.5, 0.5], ["As", "1g", 0.5, 0, 0.5], ["S", "1e", 0.5, 0.5, 0]], "relaxed_in": "r²SCAN+rVV10", "starting_structure": "a calculated one from the Alexandria database"}, "values": {"filled_shells": {"La 5d": {"electrons_per_atom": 2.0, "centre_eV": null, "lower_mark_eV": null, "upper_mark_eV": -0.5}, "La 4f": {"electrons_per_atom": 0.2, "centre_eV": -1.54, "lower_mark_eV": -4.6, "upper_mark_eV": -0.4}, "Si 3p": {"electrons_per_atom": 3.1, "centre_eV": -0.86, "lower_mark_eV": -3.2, "upper_mark_eV": -0.4}, "As 4s": {"electrons_per_atom": 1.5, "centre_eV": -9.88, "lower_mark_eV": -10.0, "upper_mark_eV": -9.7}, "As 4p": {"electrons_per_atom": 3.8, "centre_eV": -1.94, "lower_mark_eV": -2.8, "upper_mark_eV": -1.3}, "S 3p": {"electrons_per_atom": 4.7, "centre_eV": -3.75, "lower_mark_eV": -4.1, "upper_mark_eV": -2.8}}, "states_at_the_fermi_level_per_eV_per_atom": 0.13, "mean_states_per_eV_per_atom_in_ranges_from_the_fermi_level": {"−1.5 to 0 eV": 0.53, "−0.3 to 0 eV": 0.2, "0 to 0.3 eV": 0.14, "0 to 1.5 eV": 0.36}, "shares_at_the_fermi_level_percent": {"La 5d": 45, "Si 3p": 28, "As 4p": 13, "La 4f": 9, "S 3p": 1, "the rest": 3}, "states_at_the_fermi_level_per_eV_per_atom_of_its_element": {"La 5d": 0.12, "La 4f": 0.024, "Si 3p": 0.29, "As 4s": 0.001, "As 4p": 0.068, "S 3p": 0.009}}, "ground_state": {"method": "r²SCAN+rVV10", "program": "our DFT code", "energy_above_hull_meV_per_atom": 46, "magnetic_order": "none"}, "notes_on_the_results": {"notes": ["Part of La 5d lies far down, among the s bands, which pull its lower mark down to −7.8 eV, and can pull its centre too, which comes out at −2.26 eV, so neither is given as a value.", "Within 1.5 eV of the Fermi level the density of states, per eV and atom and averaged over about 0.1 eV, is highest (1.18) at −0.80 eV. It stays above half of that from −0.97 to −0.38 eV. Within 1.5 eV of the Fermi level it is lowest (0.068) at −1.20 eV."]}, "run_times": {"this_property": ["Our DFT code, r²SCAN+rVV10 single point with density of states (8 atoms, 200 k-points, 1,500-point k-mesh for the density of states): 39 s on 16 vCPUs (AMD EPYC)."]}}